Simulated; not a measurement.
{"film": "amorphous HfSiO₄", "guest": "Hf", "method": "Plane-wave PAW DFT in our DFT code, at Γ, in fixed periodic cells with one added atom of the guest. Many starts were proposed by a learned potential, and r²SCAN found every structure here, with a cutoff of 330 eV, coarse grids and a held total spin. Energies are single points at those structures, with a free spin and the program's search for lower electronic states, in r²SCAN, r²SCAN+rVV10 and PBEsol at 570 eV, and in HSE06 and DD-PBE0 at 510 eV. (The cutoffs are smooth, and the program's warnings quote their upper ends, 10% higher.) Another method may prefer another site, spin or path than r²SCAN's. DD-PBE0 is PBE0 with 1/ε∞ of exact exchange, here 0.33. A full shell with a wide gap was tested for a magnetic state only in r²SCAN. There is no spin–orbit coupling, and no thermal or zero-point term. A cell's highest filled and lowest empty Kohn–Sham levels are given where they lie at the guest, shifted for its images, which can put them outside the gap.", "cells": "The film is modelled by 6 periodic cells, with no surface, which were chosen from 8 for a low energy, a wide gap and few dangling bonds. First the learned potential PET-MAD-S 1.6 quenched them from the melt at a median rate of about 70 K/ps, with springs to keep hot anions from pairing. r²SCAN, in an earlier build of our DFT code, then aged each by keeping whichever of over 100 local disturbances lowered it, and r²SCAN+rVV10 relaxed it to zero stress. This record uses 3 of them.", "check_against_measurements": "We found no measured energy of solution or charge level to check these against. Ten ions' bonds in silica, two silicate glasses and As₂Se₃ were a mean of 3.7% from those in X-ray absorption, and mostly too long, which missed our mark of 3%. The measured ions have compensating charges nearby, which these lack, and six are in a glass of another composition.", "known_errors": "Cells scatter by a median 0.14 eV, and in 10 trials another seed's first search moved the stablest energy by a mean of 0.15 eV (each about 6% of a typical one), and at worst by 0.65 eV. In cells four times as large, 9 energies at charge +1 moved by a mean of 0.02 eV (about 1%), 16 at +2 by 0.10 eV (2%), and 10 at higher charges by 0.25 eV (5%), and at worst by 0.53 eV. About a tenth of charged sites have a potential that is centred away from the guest, and can be further off. VASP's r²SCAN, at the same structures, differed from 21 energies of solution by a mean of 0.04 eV (1.5%). A search twice as hard found a site over 0.1 eV lower for 16 of 81 charges, and ended that much higher for 3. Real films have rarer and deeper sites, and other defects, than a few small cells do, and their density may differ.", "film_alone": {"atoms_in_a_cell": {"Hf": 18, "O": 72, "Si": 18}, "density_g_per_cm3": 5.52, "r²SCAN_permittivity_at_Γ_as_a_median_of_three_cells": {"static": 8.7, "optical": 3.03}, "gap_at_Γ_eV": {"r²SCAN": 4.81, "r²SCAN+rVV10": 4.77, "PBEsol": 4.25, "HSE06": 5.96, "DD-PBE0": 7.52}}, "definitions": "An energy of solution is that of moving one atom from its own crystal (hcp Hf, relaxed in each semilocal method on a dense mesh), or from the vacuum, to the lowest site found in a cell. Any electrons go to or from the middle of that method's gap. A real contact sets another Fermi level, and each eV higher adds the charge × 1 eV, so a negative energy needn't mean that the metal dissolves. A charge is the whole cell's, and needn't be the guest's oxidation state. Its images are corrected by Kumagai and Oba's scheme. Charges from 0 to +4 were tried. A learned potential relaxed over 100 starts in a cell, in its voids and its bonds, and at each charge r²SCAN relaxed the lowest few and some others. In cell 1 r²SCAN also started from low sites found there for Cr, Ga and Zn. In cell 2 r²SCAN also started from low sites found there for Pt, Nb and Zr. In cell 3 r²SCAN also started from low sites found there for W, Sn and Nb. The guest replaces no atom, so a slow reaction with the film could end lower. A charge has values only if r²SCAN leaves no loose electron, hole or spin in the film in at least half of the cells, though the film's own bonds may take up or give a pair of electrons. A level under 0 or over the gap lies in a band. Two of the film's atoms count as bonded up to 0.33 Å over their covalent radii's sum, unless both are Si, Ge, B or P and they share two or more N, O or C neighbours. A bond is listed as broken or made only if their distance also changes by over 0.5 Å, and a metal's contacts with metals, Si or Ge aren't listed.", "stablest_charge_at_mid-gap": {"r²SCAN": "+4", "r²SCAN+rVV10": "+4", "PBEsol": "+4", "HSE06": "+4", "DD-PBE0": "+4"}, "its_mean_energy_of_solution_eV": {"from_its_crystal": {"r²SCAN": -2.58, "r²SCAN+rVV10": -2.78, "PBEsol": -2.28}, "from_the_free_atom": {"r²SCAN": -8.95, "r²SCAN+rVV10": -9.46, "PBEsol": -9.34, "HSE06": -9.39, "DD-PBE0": -9.89}}, "references'_moments_μB": {"the_free_atom": 2.0}, "mean_charge_levels_over_the_valence_edge_eV": {"r²SCAN": {"+4/+2": 2.75, "+2/0": 3.77}, "r²SCAN+rVV10": {"+4/+2": 2.73, "+2/0": 3.74}, "PBEsol": {"+4/+2": 2.42, "+2/0": 3.39}, "HSE06": {"+4/+2": 3.56, "+2/0": 4.6}, "DD-PBE0": {"+4/+2": 4.49, "+2/0": 5.51}}, "methods_agree_on": {"the_stablest_charge": true, "the_sign_from_its_crystal": true, "the_sign_from_the_free_atom": true}, "by_charge": {"0": {"mean_from_its_crystal_eV": {"r²SCAN": 0.82, "r²SCAN+rVV10": 0.61, "PBEsol": 0.84}, "mean_from_the_free_atom_eV": {"r²SCAN": -5.54, "r²SCAN+rVV10": -6.08, "PBEsol": -6.22, "HSE06": -5.0, "DD-PBE0": -4.94}, "r²SCAN_lowest_sites": {"cell 1": {"from_its_crystal_eV": 0.69, "film's_bonds_changed": {"broken": {"Hf–O": 5, "Si–O": 2}, "made": {"Hf–O": 5}}, "neighbours_Å": "O 1.98, O 1.99, O 2.18, O 2.19, Si 2.65, O 2.84", "guest's_Bader_charge_e": 2.44, "cell's_moment_μB": 0.0, "guest's_Hirshfeld_moment_μB": 0.01, "atoms_within_3.6_Å_of_the_guest_xyz": "O 0.36 1.79 -0.77; O -1.18 0.86 1.35; O 1.69 -0.89 -1.06; O 0.16 -2.12 0.53; Si 1.71 0.11 2.02; O -2.58 -1.04 -0.58; O -0.11 -0.44 -3.19; Si -1.39 2.34 1.97; O 2.80 -1.11 1.55; Si 0.10 3.36 -0.43; O -2.34 0.69 -2.47; Si -0.88 -3.14 1.30; Si 2.91 -0.23 -1.94; Hf 2.34 -2.67 -0.03"}, "cell 2": {"from_its_crystal_eV": 0.86, "film's_bonds_changed": {"broken": {"Hf–O": 2, "Si–O": 1}, "made": {"Hf–O": 1}}, "neighbours_Å": "O 1.94, O 1.99, O 2.19, O 2.22, O 2.41", "guest's_Bader_charge_e": 2.17, "cell's_moment_μB": 0, "atoms_within_3.6_Å_of_the_guest_xyz": "O 1.33 0.53 1.32; O -0.92 1.33 -1.17; O -1.52 0.63 1.44; O 0.32 -2.11 -0.61; O -1.93 -1.45 -0.02; Si -1.11 -2.85 -0.05; Hf 2.54 1.82 0.03; Hf 0.59 1.96 -2.43; O 0.96 3.05 0.20; Hf -3.34 -0.21 0.73; Si -1.31 1.47 2.86; Si 3.24 -0.86 -0.98"}, "cell 3": {"from_its_crystal_eV": 0.92, "film's_bonds_changed": {"broken": {"Hf–O": 5, "Si–O": 3}, "made": {"Hf–O": 5, "Si–O": 1}}, "neighbours_Å": "O 1.96, O 2.01, O 2.02, O 2.38, O 2.47, Si 2.84", "guest's_Bader_charge_e": 2.55, "cell's_moment_μB": 0, "highest_filled_level": {"over_the_film's_valence_edge_eV": 1.2, "share_on_the_guest": 0.16}, "atoms_within_3.6_Å_of_the_guest_xyz": "O -0.26 0.45 -1.89; O 1.74 -1.01 -0.02; O -0.01 0.46 1.96; O -0.63 -2.12 0.88; O -2.33 -0.79 -0.27; Si 1.08 2.62 0.12; Si -2.24 -1.96 0.93; Si -1.46 1.10 -2.73; Si 3.00 -1.18 -1.22; O 2.78 0.23 -2.03; O 1.49 -1.97 2.45; O 0.23 3.28 1.42"}}}, "+2": {"mean_from_its_crystal_eV": {"r²SCAN": -1.9, "r²SCAN+rVV10": -2.09, "PBEsol": -1.69}, "mean_from_the_free_atom_eV": {"r²SCAN": -8.26, "r²SCAN+rVV10": -8.78, "PBEsol": -8.75, "HSE06": -8.23, "DD-PBE0": -8.44}, "r²SCAN_lowest_sites": {"cell 1": {"from_its_crystal_eV": -2.95, "charge_correction_in_that_eV": 0.82, "film's_bonds_changed": {"broken": {"Hf–O": 4, "Si–O": 2}, "made": {"Hf–O": 4}}, "neighbours_Å": "O 1.97, O 1.98, O 2.24, O 2.24, Si 2.67, O 2.82", "guest's_Bader_charge_e": 2.47, "cell's_moment_μB": 0, "highest_filled_level": {"over_the_film's_valence_edge_eV": 0.52, "share_on_the_guest": 0.25}, "atoms_within_3.6_Å_of_the_guest_xyz": "O -1.16 0.87 1.33; O 0.43 1.78 -0.75; O 1.72 -1.01 -1.01; O 0.18 -2.14 0.62; Si 1.67 0.07 2.08; O -2.58 -1.02 -0.51; O -0.17 -0.50 -3.09; Si -1.35 2.35 1.98; Si 0.14 3.35 -0.42; O 2.75 -1.21 1.65; O -2.39 0.70 -2.43; Si 2.94 -0.31 -1.87; Hf 2.30 -2.65 0.18; Si -0.89 -3.15 1.39"}, "cell 2": {"from_its_crystal_eV": -1.11, "charge_correction_in_that_eV": 0.81, "film's_bonds_changed": {"broken": {"Hf–O": 2, "Si–O": 1}, "made": {"Hf–O": 2}}, "neighbours_Å": "O 1.94, O 1.96, O 2.17, O 2.23, O 2.31, Si 3.26", "guest's_Bader_charge_e": 2.62, "cell's_moment_μB": 0, "highest_filled_level": {"over_the_film's_valence_edge_eV": 0.67, "share_on_the_guest": 0.08}, "atoms_within_3.6_Å_of_the_guest_xyz": "O -0.39 1.50 -1.17; O 1.32 0.80 1.21; O -1.47 0.62 1.48; O 0.28 -2.14 -0.56; O -1.90 -1.32 -0.08; Si -1.19 -2.79 0.00; Si 2.97 -0.86 -1.04; Hf -3.35 -0.20 0.80; Hf 2.43 2.42 0.36; Si -1.35 1.49 2.90; Hf 2.84 -0.60 2.06; O 2.24 2.26 -1.64"}, "cell 3": {"from_its_crystal_eV": -1.64, "charge_correction_in_that_eV": 0.84, "film's_bonds_changed": {"broken": {"Hf–O": 3}, "made": {"Hf–O": 2}}, "neighbours_Å": "O 1.99, O 2.06, O 2.17, O 2.21, O 2.21, O 2.24, O 2.89", "guest's_Bader_charge_e": 2.74, "cell's_moment_μB": 0, "atoms_within_3.6_Å_of_the_guest_xyz": "O -0.50 1.91 0.22; O 1.80 0.98 -0.12; O 0.15 0.63 -2.07; O -0.50 -0.23 2.14; O -0.97 -1.79 -0.87; O -2.22 0.21 -0.16; O 0.88 -2.47 1.21; Si -2.52 -1.27 -0.74; Hf 0.69 2.61 -1.32; O 1.48 -1.92 -2.27; Hf -2.40 2.34 -0.44; Si 3.38 1.07 0.31"}}}, "+3": {"mean_from_its_crystal_eV": {"r²SCAN": -1.81, "r²SCAN+rVV10": -2.01, "PBEsol": -1.46}, "mean_from_the_free_atom_eV": {"r²SCAN": -8.17, "r²SCAN+rVV10": -8.69, "PBEsol": -8.52, "HSE06": -8.3, "DD-PBE0": -8.67}, "r²SCAN_lowest_sites": {"cell 1": {"from_its_crystal_eV": -1.68, "charge_correction_in_that_eV": 1.82, "film's_bonds_changed": {"broken": {"Hf–O": 4, "Si–O": 2}, "made": {"Hf–O": 4}}, "neighbours_Å": "O 1.97, O 1.99, O 2.19, O 2.22, O 2.52, O 2.73, Si 3.05", "guest's_Bader_charge_e": 2.65, "cell's_moment_μB": 1.0, "guest's_Hirshfeld_moment_μB": 0.26, "highest_filled_level": {"over_the_film's_valence_edge_eV": 0.01, "share_on_the_guest": 0.17}, "lowest_empty_level": {"over_the_film's_valence_edge_eV": 2.05, "share_on_the_guest": 0.28}, "atoms_within_3.6_Å_of_the_guest_xyz": "O 0.50 1.81 -0.60; O -0.85 0.87 1.58; O 1.85 -0.88 -0.79; O 0.33 -2.03 0.82; O -2.36 -0.84 -0.29; O -0.14 -0.41 -2.69; Si 1.85 0.14 2.42; O -2.29 0.89 -2.18; Si 0.26 3.40 -0.24; Si -1.15 2.36 2.20; Si 3.08 -0.19 -1.67; Si -0.73 -3.06 1.59; Si -1.10 0.79 -3.27; O 2.86 -1.03 1.83; Hf 2.45 -2.56 0.35"}, "cell 2": {"from_its_crystal_eV": -2.06, "charge_correction_in_that_eV": 1.33, "film's_bonds_changed": {"broken": {"Hf–O": 5}, "made": {"Hf–O": 4}}, "neighbours_Å": "O 2.00, O 2.06, O 2.22, O 2.26, O 2.28, O 2.44, O 2.47", "guest's_Bader_charge_e": 2.44, "cell's_moment_μB": 1.0, "guest's_Hirshfeld_moment_μB": 0.41, "highest_filled_level": {"over_the_film's_valence_edge_eV": 2.43, "share_on_the_guest": 0.34}, "atoms_within_3.6_Å_of_the_guest_xyz": "O 1.78 -0.41 0.81; O -0.16 -1.99 -0.53; O 0.01 1.80 1.30; O -2.06 0.79 0.50; O -1.10 0.63 -1.90; O -0.24 -1.06 2.18; O 1.04 -0.44 -2.20; Si -1.56 1.66 1.81; Si -0.42 -0.44 -2.91; Hf 1.63 -1.98 2.16; Hf 1.09 3.30 0.33; Hf -2.91 1.38 -1.42; O 2.66 2.32 0.50"}, "cell 3": {"from_its_crystal_eV": -1.68, "charge_correction_in_that_eV": 1.91, "film's_bonds_changed": {"made": {"Hf–O": 1}}, "guest's_Bader_charge_e": 2.27, "cell's_moment_μB": 1.0, "guest's_Hirshfeld_moment_μB": 0.64, "highest_filled_level": {"over_the_film's_valence_edge_eV": 2.49, "share_on_the_guest": 0.57}, "lowest_empty_level": {"over_the_film's_valence_edge_eV": 3.75, "share_on_the_guest": 0.35}, "atoms_within_3.6_Å_of_the_guest_xyz": "O -0.58 1.24 -1.59; O 0.76 1.90 0.55; O 0.48 -1.33 -1.58; O 0.17 -1.63 1.45; O -1.89 -1.09 -0.47; O 2.49 0.15 1.08; Si 2.39 1.79 0.86; O 1.87 0.65 -2.62; Hf -0.26 3.21 -0.79; Hf -1.19 -2.48 -1.89; Hf -0.08 0.37 -3.38; Si -3.39 -0.51 -0.11; O -3.29 0.89 0.69; Si 1.29 -2.84 1.63"}}}, "+4": {"mean_from_its_crystal_eV": {"r²SCAN": -2.58, "r²SCAN+rVV10": -2.78, "PBEsol": -2.28}, "mean_from_the_free_atom_eV": {"r²SCAN": -8.95, "r²SCAN+rVV10": -9.46, "PBEsol": -9.34, "HSE06": -9.39, "DD-PBE0": -9.89}, "r²SCAN_lowest_sites": {"cell 1": {"charge_correction_in_that_eV": 2.64, "film's_bonds_changed": {"broken": {"Hf–O": 4, "Si–O": 1}, "made": {"Hf–O": 4, "Si–O": 1}}, "neighbours_Å": "O 1.90, O 2.01, O 2.25, O 2.29, O 2.34, O 2.43, O 2.43", "guest's_Bader_charge_e": 2.73, "cell's_moment_μB": 0, "atoms_within_3.6_Å_of_the_guest_xyz": "O 0.54 0.56 1.73; O 1.51 -0.83 -1.03; O -0.87 0.87 -1.88; O -1.93 -0.88 0.89; O 0.27 -2.08 1.04; O -1.90 1.49 0.31; O 1.59 1.72 -0.65; Si -1.65 2.14 -1.20; Si -1.24 -2.18 1.67; O 0.04 -2.58 -1.66; Si -2.84 0.50 1.25; Si 1.24 -1.74 -2.50; O 3.15 -0.23 1.02; Hf 3.11 0.46 -1.17"}, "cell 2": {"from_its_crystal_eV": -2.85, "charge_correction_in_that_eV": 2.4, "film's_bonds_changed": {"broken": {"Hf–O": 5}, "made": {"Hf–O": 3}}, "neighbours_Å": "O 1.97, O 1.97, O 2.23, O 2.24, O 2.26, O 2.27, O 2.52", "guest's_Bader_charge_e": 2.76, "cell's_moment_μB": 0, "atoms_within_3.6_Å_of_the_guest_xyz": "O 1.82 -0.17 0.74; O -0.06 -1.89 -0.57; O -0.18 -0.89 2.04; O -0.01 2.05 0.89; O -2.05 0.85 0.45; O -0.95 0.83 -1.89; O 1.16 -0.23 -2.22; Si -1.50 1.86 1.62; Si -0.29 -0.21 -2.97; Hf 1.76 -1.76 2.10; Si -1.28 -0.50 3.20; O -1.44 1.11 3.04; Hf -2.82 1.55 -1.52; Si -0.06 -3.37 -1.17"}, "cell 3": {"from_its_crystal_eV": -2.19, "charge_correction_in_that_eV": 3.2, "film's_bonds_changed": {"made": {"Hf–O": 2}}, "neighbours_Å": "O 2.00, O 2.06, O 2.09, O 2.15, O 2.21, O 2.38", "guest's_Bader_charge_e": 2.76, "cell's_moment_μB": 0, "lowest_empty_level": {"over_the_film's_valence_edge_eV": 3.18, "share_on_the_guest": 0.37}, "atoms_within_3.6_Å_of_the_guest_xyz": "O 0.94 -1.21 -1.28; O -0.17 1.23 -1.65; O -1.53 -1.27 -0.64; O 1.14 1.73 0.58; O 0.52 -1.57 1.47; O -2.17 0.72 0.63; Si -2.90 -0.59 -0.05; Hf 0.32 3.20 -0.78; Hf -0.55 -2.50 -2.12; O 3.13 0.16 1.26; Si 2.80 1.71 0.89; Hf 0.41 0.36 -3.40; O -0.77 0.32 3.44"}}}}, "charges_with_no_value": {"+1": "In r²SCAN an electron lies in the film, away from the guest, in most or all of the cells."}, "doubts": ["Some of these results are doubtful; see the notes after them."], "notes_on_the_results": {"doubts": ["At charge 0 in cell 1, in r²SCAN, r²SCAN+rVV10, PBEsol, HSE06 and DD-PBE0, an electron lies in the film, away from the guest.", "At charge 0 in cell 1, the state in r²SCAN, r²SCAN+rVV10, PBEsol, HSE06 and DD-PBE0 has a moment of about 0 μB, but the structure was found with 2.", "At charge +2 in cell 3, in r²SCAN, r²SCAN+rVV10, PBEsol and HSE06, an electron lies in the film, away from the guest."]}, "run_times": ["the guest's starting places, by geometry alone, 3 runs: 5 to 7 s each on 4 vCPUs (AMD EPYC 9755).", "relaxations with a learned potential, and not DFT, 30 runs (109 atoms): 4 to 34 s each on one shared H100.", "relaxations at each charge, in r²SCAN at the searches' cutoff, in our DFT code, 3 runs (109 atoms): 104 to 176 s each on one H100.", "relaxations at each charge, in r²SCAN at the searches' cutoff, in our DFT code, 14 runs (109 atoms): 245 to 2,663 s each on 4 vCPUs (AMD EPYC 9755).", "relaxations of the film with the guest taken out, in r²SCAN at the searches' cutoff, in our DFT code, 6 runs (108 atoms): 292 to 973 s each on 4 vCPUs (AMD EPYC 9755).", "single points in r²SCAN, with the search for lower states, in our DFT code, 6 runs (108 atoms): 103 to 319 s each on 8 vCPUs (AMD EPYC 9755).", "single points in r²SCAN, then r²SCAN+rVV10, then PBEsol, with the search for lower states, in our DFT code, 15 runs (108 to 109 atoms): 161 to 824 s each on 8 vCPUs (AMD EPYC, AMD EPYC 9755).", "single points in HSE06, then DD-PBE0, with the search for lower states, in our DFT code, 3 runs (108 atoms): 18 to 23 s each on one H200.", "single points in HSE06, then DD-PBE0, with the search for lower states, in our DFT code, 12 runs (109 atoms): 17 to 61 s each on one H100.", "the free atom in r²SCAN, in our DFT code (1 atoms): 132 s on 8 vCPUs (AMD EPYC).", "the free atom in r²SCAN+rVV10, in our DFT code (1 atoms): 177 s on 8 vCPUs (AMD EPYC).", "the free atom in PBEsol, in our DFT code (1 atoms): 54 s on 8 vCPUs (AMD EPYC).", "the free atom in HSE06, in our DFT code (1 atoms): 108 s on 8 vCPUs (AMD EPYC).", "the free atom in DD-PBE0, in our DFT code (1 atoms): 501 s on 8 vCPUs (AMD EPYC 9755).", "the guest's own crystal, relaxed in r²SCAN, in our DFT code (2 atoms): 23 s on 8 vCPUs (AMD EPYC).", "the guest's own crystal, relaxed in r²SCAN+rVV10, in our DFT code (2 atoms): 26 s on 8 vCPUs (AMD EPYC).", "the guest's own crystal, relaxed in PBEsol, in our DFT code (2 atoms): 13 s on 8 vCPUs (AMD EPYC)."]}